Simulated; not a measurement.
{"formula": "NaYP2O7", "space_group": "P2_1", "property": "relaxed structure and formation energy", "method": {"name": "r²SCAN", "program": "dft", "known_error": "On oxides and halides in our tests, it missed measured formation enthalpies by 0.07 eV per atom and volumes by 1% on average. Its competing phases and elements may have used any of our builds. Put on one zero, their energies agreed within 0.13 meV per atom in nine of ten, but about one magnetic run in fifty ended in another state."}, "notes": ["A learned potential took the relaxation's first steps, and DFT finished it. No distortion of lower symmetry was looked for, except any that an order of spins or orbitals brings, so the crystal may be unstable against one.", "The hull is built from a list of measured and predicted phases of these elements, in the same method. Most of those were relaxed by a learned potential and then loosely by DFT, which in a few left the potential's cell as it was.", "In our tests the cohesive energies of 22 transition metals missed by 0.4 eV per atom on average, and a compound carries its elements' errors in proportion.", "A label such as P1 counts that element's sites, in the structure's order.", "The formation energy is relative to bcc Na, hcp Y (ferromagnetic in r²SCAN, unlike the real metal; the moments lower that metal by about 40 meV per Y atom), black P (measured enthalpies usually start from red P or else from white P, which lies higher) and O₂ molecules.", "Our list of phases has no other structure of this formula, so none was compared.", "The gap in r²SCAN is typically 20 to 30% too narrow, by our tests."], "values": {"formation_energy_eV_per_atom": -2.873, "energy_above_hull_meV_per_atom": 21, "cohesive_energy_eV_per_atom": 5.77, "band_gap_eV": 6.15, "gap_is_direct": false, "least_direct_gap_eV": 6.18, "density_g_per_cm3": 3.1, "volume_Å3_per_atom": 13.91, "magnetic_order": "none", "dimensions_of_bonding": 3, "is_polar": true, "nearest_neighbours_Å": {"P–O": 1.51, "Y–O": 2.19, "Na–O": 2.33}, "neighbours": {"Na": "7 O (6 at 2.33 to 2.65 and 1 at 3.04 Å) [1 more O at 3.14 Å]", "Y": "6 O at 2.19 to 2.30 Å", "P1 and P2": "4 O at 1.51 to 1.61 Å", "O1 and O2": "1 P at 1.52 to 1.53 Å, 1 Y at 2.28 to 2.30 Å and 2 Na at 2.33 to 2.65 Å", "O3 and O5": "1 P at 1.51 Å and 1 Y at 2.19 to 2.24 Å", "O4": "1 P at 1.52 Å, 1 Y at 2.29 Å and 2 Na at 2.53 and 3.04 Å", "O6": "2 P at 1.61 Å (127° apart)", "O7": "1 P at 1.52 Å, 1 Y at 2.27 Å and 1 Na at 2.42 Å"}, "shortest_distances_of_other_pairs_Å": {"Na–P": 3.12, "Na–Na": 3.44, "Na–Y": 3.6}, "lowest_mixture_of_other_formulas": [{"formula": "YPO4", "space_group": "I4_1/amd", "share_of_atoms": 0.545, "formation_energy_eV_per_atom": -3.301, "structure_is_from": "the Materials Project"}, {"formula": "NaPO3", "space_group": "P-1", "share_of_atoms": 0.455, "formation_energy_eV_per_atom": -2.407, "structure_is_from": "the Materials Project"}], "energy_above_that_mixture_meV_per_atom": 21}, "structure": {"cell": {"a": 7.081, "b": 5.326, "c": 8.679, "beta": 110.75}, "sites": [["Na", "2a", 0.1647, 0, 0.0526], ["Y", "2a", 0.2069, 0.5043, 0.7518], ["P", "2a", 0.1262, 0.5266, 0.3141], ["P", "2a", 0.4498, 0.478, 0.1887], ["O", "2a", 0.0233, 0.7451, 0.2018], ["O", "2a", 0.035, 0.2798, 0.2326], ["O", "2a", 0.1264, 0.5599, 0.4865], ["O", "2a", 0.2872, 0.5614, 0.0288], ["O", "2a", 0.3581, 0.1304, 0.7675], ["O", "2a", 0.3599, 0.5322, 0.3321], ["O", "2a", 0.4888, 0.1965, 0.1903]], "relaxed_in": "r²SCAN", "before_relaxation": {"source": "a measured one from the Crystallography Open Database", "space_group": "P2_1", "cell": {"a": 7.004, "b": 5.374, "c": 8.691, "beta": 110.18}, "sites": [["Na", "2a", 0.1684, 0, 0.0543], ["Y", "2a", 0.2074, 0.5047, 0.7523], ["P", "2a", 0.1258, 0.512, 0.3146], ["P", "2a", 0.4509, 0.486, 0.1863], ["O", "2a", 0.02, 0.743, 0.214], ["O", "2a", 0.037, 0.282, 0.224], ["O", "2a", 0.13, 0.527, 0.488], ["O", "2a", 0.287, 0.558, 0.029], ["O", "2a", 0.356, 0.138, 0.771], ["O", "2a", 0.359, 0.536, 0.329], ["O", "2a", 0.494, 0.21, 0.19]]}}, "measured": ["Measured at an unlisted temperature: a = 7.004 Å, b = 5.374 Å, c = 8.691 Å and β = 110.18° (Hamady and Jouini, Acta Crystallographica C, 1996; COD 2005744). The relaxed volume is 0.3% smaller. In the measured cell, the relaxed fractional coordinates put every atom within 0.17 Å of its measured place."], "notes_on_the_results": {"notes": ["Through its 7 O, Na shares faces with 2 Na and 1 Y, edges with 1 Y and 1 P, and corners with 2 Y and 5 P. Through its 6 O, Y shares a face with 1 Na, an edge with 1 Na, and corners with 2 Na and 6 P. Through its 4 O, P1 shares an edge with 1 Na, and corners with 2 Na, 3 Y and 1 P (P–O–P 127°). Through its 4 O, P2 shares corners with 3 Na, 3 Y and 1 P (P–O–P 127°).", "No moments survive from a start with parallel spins.", "The band gap is indirect, from the zone-boundary point k = (0.5, 0, −0.5) to Γ. The least direct gap lies at Γ. Here k is in the reciprocal axes of the conventional cell."]}, "run_times": {"relaxation_and_ground_state": ["The learned potential PET-MAD, first guess at the structure, which DFT may not use (22 atoms): 17 s on 4 vCPUs (Intel Xeon).", "r²SCAN single point (22 atoms, 36 k-points, spin-polarised): 31 s on 4 vCPUs (AMD EPYC).", "r²SCAN single point (22 atoms, 120 k-points): 15 s on 16 vCPUs (AMD EPYC).", "r²SCAN relaxation (22 atoms, 36 k-points, 8 steps): 16 s on 16 vCPUs (AMD EPYC).", "r²SCAN single point with band energies, 2 runs (22 atoms, 36 k-points): 9 s (bands at 20 k-points) and 20 s (bands at 93 k-points) on 16 vCPUs (AMD EPYC).", "Together these used 19 vCPU-minutes."]}}